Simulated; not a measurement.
{"formula": "ZnP2O6", "space_group": "C2/c", "property": "relaxed structure and formation energy", "method": {"name": "r²SCAN", "program": "dft", "known_error": "On oxides and halides in our tests, it missed measured formation enthalpies by 0.07 eV per atom and volumes by 1% on average. Its competing phases and elements may have used any of our builds. Put on one zero, their energies agreed within 0.13 meV per atom in nine of ten, but about one magnetic run in fifty ended in another state."}, "notes": ["A learned potential took the relaxation's first steps, and DFT finished it. No distortion of lower symmetry was looked for, except any that an order of spins or orbitals brings, so the crystal may be unstable against one.", "The hull is built from a list of measured and predicted phases of these elements, in the same method. Most of those were relaxed by a learned potential and then loosely by DFT, which in a few left the potential's cell as it was.", "A label such as O1 counts that element's sites, in the structure's order.", "The formation energy is relative to hcp Zn, black P (measured enthalpies usually start from red P or else from white P, which lies higher) and O₂ molecules.", "The gap in r²SCAN is typically 20 to 30% too narrow, by our tests."], "values": {"formation_energy_eV_per_atom": -2.219, "energy_above_hull_meV_per_atom": 0, "cohesive_energy_eV_per_atom": 5.03, "band_gap_eV": 5.71, "gap_is_direct": false, "least_direct_gap_eV": 5.77, "density_g_per_cm3": 3.63, "volume_Å3_per_atom": 11.36, "magnetic_order": "none", "dimensions_of_bonding": 3, "is_polar": false, "nearest_neighbours_Å": {"P–O": 1.48, "Zn–O": 2.01}, "neighbours": {"Zn": "6 O (2 at 2.01, 2 at 2.05 and 2 at 2.22 Å) [ZnO₆ octahedron, uneven bonds, angles 81 to 103°]", "P": "4 O at 1.48 to 1.60 Å", "O1": "1 P at 1.50 Å and 2 Zn at 2.05 and 2.22 Å", "O2": "2 P at 1.59 and 1.60 Å (135° apart)", "O3": "1 P at 1.48 Å and 1 Zn at 2.01 Å (P–O–Zn 146°)"}, "shortest_distances_of_other_pairs_Å": {"Zn–Zn": 3.24}, "lowest_mixture_of_other_formulas": [{"formula": "ZnP4O11", "space_group": "P2_1/c", "share_of_atoms": 0.593, "formation_energy_eV_per_atom": -2.181, "structure_is_from": "the Materials Project"}, {"formula": "Zn2P2O7", "space_group": "Pbcm", "share_of_atoms": 0.407, "formation_energy_eV_per_atom": -2.188, "structure_is_from": "the Materials Project"}], "energy_above_that_mixture_meV_per_atom": -35}, "measured": ["Measured at an unlisted temperature: a = 9.734 Å, b = 8.889 Å, c = 4.963 Å and β = 108.49° (Acta Crystallographica C 39, 25, 1983; COD 1007095). The relaxed volume is 0.4% larger. In the measured cell, the relaxed fractional coordinates put every atom within 0.02 Å of its measured place.", "Measured on Zn(PO3)2 (amorphous): density 2.88 g/cm³ (melt-quenched glass).", "Measured on Zn(PO3)2 (phase not stated): formation enthalpy -497.9 kcal/mol (single crystal, 298.15 K).", "Measured: volume 11.31 Å³/atom (diffraction)."], "structure": {"cell": {"a": 9.752, "b": 8.874, "c": 4.982, "beta": 108.44}, "sites": [["Zn", "4e", 0, 0.117, 0.25], ["P", "8f", 0.2132, 0.4101, 0.241], ["O", "8f", 0.125, 0.0734, 0.6578], ["O", "8f", 0.148, 0.494, 0.4584], ["O", "8f", 0.1495, 0.2571, 0.191]], "relaxed_in": "r²SCAN", "before_relaxation": {"source": "a measured one from the Crystallography Open Database", "space_group": "C2/c", "cell": {"a": 9.734, "b": 8.889, "c": 4.963, "beta": 108.49}, "sites": [["Zn", "4e", 0, 0.1182, 0.25], ["P", "8f", 0.2123, 0.4106, 0.2384], ["O", "8f", 0.126, 0.073, 0.6597], ["O", "8f", 0.1473, 0.4948, 0.4549], ["O", "8f", 0.149, 0.2581, 0.1895]]}}, "notes_on_the_results": {"notes": ["Through its 6 O, Zn shares edges with 2 Zn, and corners with 6 P. Through its 4 O, P shares corners with 3 Zn and 2 P (P–O–P 135°).", "The Zn₂P₂O₇ in the mixture lies 3 meV per atom below a measured form, which is in space group C2/c (COD 2310787).", "Another structure of this formula, a measured one (COD 2013738) in space group Cc, lies 15 meV per atom above the crystal.", "The relaxed crystal is itself among the listed phases, one from the Materials Project, and the Materials Project or the COD lists a sample in its space group.", "No moments survive from a start with parallel spins.", "The band gap is indirect, from a point near k = (0.63, 0, −0.05) to Γ. The least direct gap lies at Γ. Here k is in the reciprocal axes of the conventional cell."]}, "run_times": {"relaxation_and_ground_state": ["r²SCAN single point, 2 runs (18 atoms): 9 s (48 k-points, spin-polarised) and 25 s (196 k-points) on 4 vCPUs (AMD EPYC 9R45).", "r²SCAN relaxation (18 atoms, 48 k-points, 7 steps): 14 s on 16 vCPUs (AMD EPYC).", "r²SCAN single point with band energies (18 atoms, 48 k-points, bands at 106 k-points): 7 s on 16 vCPUs (AMD EPYC).", "r²SCAN single point with band energies, 2 runs (18 atoms, 48 k-points): 8 s (bands at 17 k-points) and 9 s (bands at 37 k-points) on 4 vCPUs (AMD EPYC).", "Together these used 9.0 vCPU-minutes."]}}